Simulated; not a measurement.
{"material": "amorphous SiO₂/largely crystalline HfO₂ with an oxide layer of P", "family": "dipole layers between amorphous silica and largely crystalline hafnia", "design": {"dopant": "P", "codopant": null, "share": 50}, "added_cations_1e14_per_cm2": {"P": 7.26}, "method": "Learned potentials made this structure. NEP89 quenched the two films, and PET-MAD relaxed them, and then, with every mass set to 25 u, melted the middle of the stack at 5000 K, held it at 3200 K for 4.5 ps, cooled it to 1400 K in 9 ps and then to 100 K, and relaxed it. r²SCAN at 500 eV (PAW, Γ point, dipole correction) then relaxed it for up to 12 steps, towards 0.12 eV/Å. Atoms tagged 0 stayed where the potentials put them, and those tagged 2 moved as one body. The undoped stacks' and crystalline oxides' values were calculated beforehand in the DFT code, with the same PAW files. A threshold shift is the vacuum step of a blank, which is the same stack with a layer of HfO₂, less this stack's. In trials with P alone, no chain of bonds joined the silica to the hafnia in 3 of 16 cells. The shift of such a cell is that of two separate faces with the oxide between them, and not of a bonded gate stack.", "check_against_measurements": "This method missed its check: for six elements, differences between mean shifts were 0.32 V off, where 0.25 was allowed and predicting no change gives 0.44. That supports a large change's direction, and not its size. The other quantities are unchecked. No measured shift was compared for P.", "limits": "There is no silicon channel, gate metal or fixed charge, and the layer was put at the interface by hand. The potentials have no explicit long-range electrostatics. PET-MAD's energies favour large dipoles more than r²SCAN's do, so it probably exaggerates differences between layers. The slab's free faces can set its gap. The melt's height is fixed by an assumed volume for each oxide, which the added thickness mostly repeats.", "note": "This is one small glass. Its step scatters from glass to glass by 0.6 to 1.2 V, depending on the layer, so only the mean of many is a prediction. A state's shares are as the DFT code divides it among the atoms, and another division would give other shares.", "zero_of_the_shifts": "The blank only adds HfO₂ to HfO₂, which should shift nothing, yet its vacuum step lies 0.26 ± 0.05 V from that of the stack with no layer, for an unknown cause. So the zero of these shifts is unsure by about that much, and those from the blank were mostly more negative than the measured ones.", "threshold_shift_of_all_cells_V": {"mean": -0.386, "standard_error": 0.126, "cells": 123, "mean_from_the_stack_with_no_layer": -0.117}, "r2SCAN": {"vacuum_step_hafnia_less_silica_eV": -1.844, "slab_gap_eV": 3.893, "highest_filled_state_shares": {"Si": 0.0, "O": 0.94, "Hf": 0.01, "P": 0.05}, "lowest_empty_state_shares": {"Si": 0.0, "O": 0.38, "Hf": 0.61, "P": 0.0}, "threshold_shift_V": 0.316, "largest_force_left_eV_per_angstrom": 0.087, "dopants": {"P": {"effective_coordination_number": 3.87, "oxygen_bond_angstrom": 1.535, "share_of_its_oxygens_on_Si": 0.07, "share_of_its_oxygens_on_Hf": 0.68}}, "Si_O_Si_bridges": 47, "oxygens_on_one_Si": 2, "O_O_bonds": 0}, "structure_from_the_learned_potentials": {"cell_angstrom": [10.5, 10.5, 30.0], "elements": "Si O O O O O O O O O Si O Si O O Si Si Si O O O O Si O O O O O Si O O Si O O O Si Si O O O O O O O O Si O Si O O Si Si Si O Si Si Si Si O O Si O O Si O O O Si O O Si O O O Hf Hf Hf O O Hf Hf O O O O Hf O O O Hf O O Hf O O O Hf O O Hf Hf Hf O Hf O O O O Hf O Hf O O O Hf Hf O O O O Hf O Hf O Hf O O O O Hf O O O O O O O Hf O O O O Hf Hf O P O O O O P O O P O O O P O P O O P P O O O O O O P O", "tags": "1011111110001011000010010010010011111100010010001011111110001100110001112112111111112222111212121212212112212222211121222121221212221121112112221111111111111111111111111111", "positions_angstrom": [[8.484, 4.379, 12.656], [1.604, 3.578, 8.451], [6.858, 2.946, 10.551], [3.098, 3.521, 10.51], [8.787, 5.724, 11.833], [8.136, 9.624, 9.566], [7.56, 0.554, 11.633], [5.458, 5.07, 10.571], [5.633, 9.607, 10.466], [5.848, 6.997, 8.813], [1.526, 3.075, 6.917], [8.261, 9.441, 5.186], [8.079, 1.978, 10.987], [1.726, 1.472, 6.852], [9.842, 8.067, 11.728], [0.597, 8.683, 12.524], [8.939, 3.014, 5.832], [4.393, 4.19, 6.859], [9.164, 0.213, 7.309], [5.529, 4.785, 5.801], [4.373, 1.309, 9.962], [5.599, 0.946, 6.015], [9.341, 0.075, 5.692], [0.62, 10.314, 12.25], [7.541, 5.536, 7.371], [2.897, 3.779, 6.254], [4.848, 2.85, 12.151], [0.413, 10.182, 5.43], [8.28, 0.438, 8.63], [1.789, 7.651, 12.05], [4.138, 5.215, 8.092], [7.196, 8.347, 5.818], [8.913, 2.925, 12.038], [7.386, 8.184, 11.607], [0.945, 0.158, 9.807], [1.189, 0.955, 11.206], [1.652, 9.303, 9.249], [6.867, 4.357, 12.796], [1.435, 9.415, 7.67], [3.192, 10.084, 5.782], [8.231, 4.339, 5.129], [8.89, 1.595, 9.624], [5.116, 2.912, 7.555], [6.744, 0.899, 8.345], [8.415, 6.842, 9.574], [7.1, 5.345, 5.811], [7.702, 2.66, 6.856], [7.386, 6.855, 8.314], [3.113, 9.412, 9.942], [7.171, 6.848, 5.131], [1.569, 3.75, 10.068], [4.72, 5.96, 9.428], [3.761, 2.202, 11.157], [0.748, 2.517, 10.813], [4.454, 10.24, 9.604], [8.606, 7.188, 11.164], [7.178, 9.631, 10.9], [1.708, 10.411, 6.413], [7.702, 8.119, 7.348], [9.097, 1.572, 5.041], [5.951, 3.875, 11.537], [5.577, 4.562, 15.7], [4.488, 10.1, 8.011], [6.295, 1.896, 7.153], [1.142, 7.804, 9.594], [2.665, 1.234, 11.852], [5.653, 8.899, 5.836], [4.717, 10.113, 6.402], [10.487, 3.394, 6.343], [1.215, 5.293, 10.539], [1.918, 6.798, 10.635], [3.464, 6.651, 10.17], [4.646, 5.884, 24.959], [3.588, 9.18, 20.74], [5.305, 2.194, 19.642], [6.085, 9.387, 23.432], [6.716, 3.596, 17.046], [1.002, 2.047, 17.193], [6.652, 0.504, 19.146], [10.324, 9.375, 18.638], [2.229, 7.713, 20.842], [6.263, 9.116, 21.158], [3.54, 5.957, 21.402], [1.25, 2.397, 21.202], [2.205, 5.886, 24.908], [0.835, 2.386, 23.427], [9.897, 9.386, 24.959], [4.97, 0.637, 23.141], [6.323, 2.608, 21.328], [2.499, 0.487, 20.785], [0.354, 9.125, 16.676], [10.219, 7.636, 23.144], [5.193, 9.294, 19.423], [4.971, 7.635, 23.146], [6.071, 6.026, 21.131], [10.221, 4.137, 23.143], [0.068, 2.43, 19.463], [2.205, 2.387, 24.9], [9.088, 7.021, 17.943], [8.751, 4.135, 24.536], [6.088, 2.386, 23.437], [7.906, 3.817, 20.8], [9.897, 5.886, 24.959], [7.71, 7.744, 20.905], [1.201, 9.355, 21.38], [4.97, 4.135, 23.145], [2.246, 0.634, 22.945], [9.81, 4.268, 19.092], [0.836, 5.887, 23.433], [2.205, 9.39, 24.906], [3.498, 4.134, 24.533], [7.456, 2.389, 24.915], [7.498, 4.132, 22.952], [6.914, 7.709, 18.976], [2.654, 3.975, 20.909], [10.171, 6.119, 19.561], [7.498, 0.642, 22.952], [9.329, 8.507, 20.191], [7.497, 7.636, 22.951], [4.646, 9.385, 24.956], [3.499, 0.634, 24.531], [9.24, 2.503, 20.954], [6.085, 5.885, 23.435], [1.937, 3.675, 19.028], [3.5, 7.634, 24.534], [7.455, 9.39, 24.906], [8.607, 5.876, 20.785], [2.248, 4.138, 22.946], [1.069, 7.714, 19.136], [8.75, 7.636, 24.535], [9.899, 2.385, 24.956], [10.219, 0.636, 23.141], [1.028, 5.857, 21.114], [5.578, 8.934, 14.852], [4.646, 2.384, 24.959], [9.198, 10.203, 15.007], [3.274, 5.126, 16.421], [2.832, 3.422, 17.207], [7.456, 5.887, 24.908], [4.109, 0.53, 19.34], [7.144, 7.726, 16.471], [2.248, 7.636, 22.95], [0.835, 9.386, 23.431], [8.751, 0.636, 24.535], [7.199, 1.508, 16.965], [7.567, 6.969, 17.765], [4.827, 6.907, 16.282], [5.185, 9.032, 17.402], [9.087, 1.309, 18.621], [9.359, 4.561, 14.032], [9.81, 3.963, 15.398], [10.397, 2.494, 14.946], [7.069, 5.55, 17.745], [0.025, 9.665, 15.266], [6.969, 3.34, 19.034], [4.068, 5.82, 14.06], [0.387, 4.672, 16.108], [4.72, 5.946, 20.384], [1.177, 0.377, 15.174], [7.806, 0.646, 18.064], [4.674, 2.859, 17.713], [4.512, 4.544, 19.778], [4.426, 5.585, 15.449], [5.62, 8.272, 16.135], [3.716, 2.312, 20.977], [8.365, 9.749, 17.801], [4.407, 7.134, 19.483], [8.525, 3.695, 16.16], [1.017, 0.41, 19.342], [0.571, 8.648, 14.191], [1.126, 1.835, 15.673], [2.458, 2.502, 15.364]]}, "structure_after_r2SCAN": {"cell_angstrom": [10.5, 10.5, 30.0], "elements": "Si O O O O O O O O O Si O Si O O Si Si Si O O O O Si O O O O O Si O O Si O O O Si Si O O O O O O O O Si O Si O O Si Si Si O Si Si Si Si O O Si O O Si O O O Si O O Si O O O Hf Hf Hf O O Hf Hf O O O O Hf O O O Hf O O Hf O O O Hf O O Hf Hf Hf O Hf O O O O Hf O Hf O O O Hf Hf O O O O Hf O Hf O Hf O O O O Hf O O O O O O O Hf O O O O Hf Hf O P O O O O P O O P O O O P O P O O P P O O O O O O P O", "tags": "1011111110001011000010010010010011111100010010001011111110001100110001112112111111112222111212121212212112212222211121222121221212221121112112221111111111111111111111111111", "positions_angstrom": [[8.417, 4.4, 12.617], [1.604, 3.578, 8.451], [6.846, 2.904, 10.525], [3.08, 3.475, 10.52], [8.796, 5.772, 11.89], [8.13, 9.622, 9.565], [7.594, 0.553, 11.644], [5.466, 5.026, 10.521], [5.641, 9.619, 10.479], [5.848, 6.997, 8.813], [1.526, 3.075, 6.917], [8.261, 9.441, 5.186], [8.086, 1.972, 10.969], [1.726, 1.472, 6.852], [9.856, 8.098, 11.473], [0.545, 8.602, 12.414], [8.939, 3.014, 5.832], [4.393, 4.19, 6.859], [9.164, 0.213, 7.309], [5.529, 4.785, 5.801], [4.342, 1.287, 9.947], [5.599, 0.946, 6.015], [9.341, 0.075, 5.692], [0.633, 10.243, 12.277], [7.541, 5.536, 7.371], [2.897, 3.779, 6.254], [4.848, 2.792, 12.133], [0.413, 10.182, 5.43], [8.28, 0.438, 8.63], [1.76, 7.59, 12.012], [4.138, 5.215, 8.092], [7.196, 8.347, 5.818], [8.898, 2.968, 11.998], [7.388, 8.181, 11.613], [0.927, 0.058, 9.838], [1.194, 0.883, 11.211], [1.669, 9.24, 9.235], [6.808, 4.363, 12.738], [1.435, 9.415, 7.67], [3.192, 10.084, 5.782], [8.231, 4.339, 5.129], [8.903, 1.593, 9.615], [5.116, 2.912, 7.555], [6.744, 0.899, 8.345], [8.4, 6.783, 9.567], [7.1, 5.345, 5.811], [7.702, 2.66, 6.856], [7.386, 6.855, 8.314], [3.125, 9.369, 9.936], [7.171, 6.848, 5.131], [1.556, 3.698, 10.07], [4.727, 5.95, 9.414], [3.739, 2.155, 11.158], [0.746, 2.441, 10.802], [4.454, 10.218, 9.602], [8.584, 7.188, 11.127], [7.186, 9.634, 10.907], [1.708, 10.411, 6.413], [7.702, 8.119, 7.348], [9.097, 1.572, 5.041], [5.914, 3.827, 11.485], [4.908, 4.23, 15.255], [4.488, 10.1, 8.011], [6.295, 1.896, 7.153], [1.201, 7.717, 9.523], [2.66, 1.175, 11.86], [5.653, 8.899, 5.836], [4.717, 10.113, 6.402], [10.487, 3.394, 6.343], [1.201, 5.24, 10.535], [1.927, 6.726, 10.608], [3.482, 6.607, 10.192], [3.825, 5.477, 24.575], [2.76, 8.735, 20.275], [4.527, 1.808, 19.234], [5.264, 8.98, 23.049], [5.951, 3.244, 16.664], [0.364, 1.65, 17.025], [5.884, 0.112, 18.681], [9.501, 9.057, 18.331], [1.365, 7.312, 20.454], [5.431, 8.721, 20.755], [2.726, 5.594, 20.973], [0.471, 2.023, 20.85], [1.383, 5.479, 24.524], [0.013, 1.979, 23.044], [9.076, 8.979, 24.575], [4.149, 0.23, 22.758], [5.532, 2.204, 20.929], [1.755, 0.071, 20.412], [-0.339, 8.763, 16.436], [9.398, 7.229, 22.761], [4.397, 8.87, 18.992], [4.15, 7.228, 22.762], [5.248, 5.663, 20.754], [9.399, 3.73, 22.759], [-0.697, 2.032, 19.154], [1.383, 1.979, 24.517], [8.234, 6.491, 17.545], [7.93, 3.728, 24.152], [5.267, 1.979, 23.054], [7.149, 3.387, 20.41], [9.076, 5.478, 24.575], [6.875, 7.335, 20.528], [0.374, 8.948, 21.0], [4.149, 3.728, 22.761], [1.425, 0.227, 22.562], [8.922, 3.826, 18.83], [0.014, 5.48, 23.049], [1.383, 8.983, 24.522], [2.677, 3.726, 24.15], [6.634, 1.982, 24.531], [6.677, 3.724, 22.568], [6.127, 7.367, 18.583], [1.893, 3.583, 20.561], [9.344, 5.716, 19.195], [6.677, 0.234, 22.568], [8.508, 8.051, 19.797], [6.676, 7.229, 22.567], [3.824, 8.978, 24.573], [2.677, 0.227, 24.147], [8.432, 2.021, 20.604], [5.264, 5.478, 23.051], [1.113, 3.448, 18.725], [2.678, 7.227, 24.151], [6.634, 8.982, 24.522], [7.776, 5.476, 20.421], [1.427, 3.73, 22.563], [0.222, 7.306, 18.761], [7.928, 7.228, 24.151], [9.078, 1.977, 24.572], [9.398, 0.228, 22.757], [0.18, 5.485, 20.774], [5.005, 8.733, 14.458], [3.825, 1.976, 24.576], [8.607, 9.671, 14.577], [2.602, 4.818, 15.948], [2.031, 3.242, 16.896], [6.634, 5.48, 24.524], [3.357, 0.125, 18.961], [6.37, 7.296, 16.069], [1.426, 7.228, 22.567], [0.014, 8.979, 23.047], [7.93, 0.228, 24.152], [6.579, 1.183, 16.564], [6.718, 6.554, 17.389], [4.067, 6.616, 15.604], [4.397, 8.616, 16.959], [8.404, 0.759, 18.288], [9.153, 4.516, 14.084], [9.259, 3.705, 15.391], [9.656, 2.2, 14.888], [6.09, 5.185, 17.44], [-0.561, 9.275, 15.002], [6.219, 2.925, 18.637], [3.363, 5.277, 13.52], [-0.14, 4.195, 16.267], [3.92, 5.558, 19.97], [0.474, 0.07, 15.0], [7.073, 0.235, 17.651], [3.896, 2.562, 17.331], [3.742, 4.13, 19.422], [3.734, 5.204, 14.926], [4.907, 7.947, 15.667], [2.927, 1.902, 20.572], [7.58, 9.328, 17.344], [3.655, 6.698, 19.012], [7.872, 3.573, 15.976], [0.276, 0.03, 19.031], [0.246, 8.352, 14.027], [0.428, 1.5, 15.505], [1.706, 2.217, 15.115]]}, "run_times": ["melt and quench of 2 cells with the learned potential PET-MAD, 64 runs (172 atoms): 2,562 to 6,478 s each on 4 vCPUs (AMD EPYC, Intel Xeon).", "r²SCAN relaxation, 127 runs (172 atoms): 106 to 929 s each on 16 vCPUs (AMD EPYC, Intel Xeon).", "HSE06 single point, 4 runs (172 atoms): 365 to 768 s each on 16 vCPUs (AMD EPYC, Intel Xeon)."]}